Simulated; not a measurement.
{"formula": "Ca2Au5Ge2", "space_group": "P4/mmm", "property": "Bader charges", "method": {"name": "r²SCAN, with Bader's analysis of the density", "program": "our DFT code", "known_error": "In our tests on over 100 crystals, our DFT code's and VASP's mean charges of an element differed by 0.01 e in the median, and by about 0.3 e at most, in perchlorates, where our DFT code's match a calculation with all the electrons."}, "notes": ["Sites are numbered by element in the order of the structure's list, and are given only where an element's atoms differ by 0.05 e or more.", "A Bader charge is not an oxidation state: in a salt it's usually smaller, and in an alloy it also counts how the atoms share the space.", "Our own script averages the atoms' charges, and gives any maximum of the density on a bond between two like atoms of a non-metal or metalloid to those atoms.", "Electrons between the atoms, as in an electride, count as an atom's unless the density has a maximum there.", "The values leave out spin–orbit coupling."], "structure": {"cell": {"a": 4.482, "c": 9.091}, "sites": [["Ca", "1a", 0, 0, 0], ["Ca", "1b", 0, 0, 0.5], ["Au", "1c", 0.5, 0.5, 0], ["Au", "4i", 0, 0.5, 0.225], ["Ge", "2h", 0.5, 0.5, 0.3617]], "relaxed_in": "r²SCAN", "starting_structure": "a calculated one from the Alexandria database"}, "values": {"mean_charges_e": {"Ca": 1.46, "Au": -0.62, "Ge": 0.09}, "charges_of_unlike_sites_e": {"Au1": -0.49, "Au2": -0.65}, "mean_basin_volumes_Å3": {"Ca": 13.4, "Au": 23.7, "Ge": 18.7}}, "ground_state": {"method": "r²SCAN", "program": "our DFT code", "energy_above_hull_meV_per_atom": 79, "magnetic_order": "none"}, "run_times": {"this_property": ["Our DFT code, r²SCAN single point with Bader charges (9 atoms, 486 k-points): 34 s on 4 vCPUs (Intel Xeon)."]}}